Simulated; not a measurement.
{"formula": "Sr2ScP2", "space_group": "Ibam", "property": "electric field gradients and quadrupole couplings", "method": {"name": "r²SCAN+rVV10", "program": "dft", "known_error": "In our tests on 74 crystals, none a known magnet or with a U, 83 quadrupole couplings lay typically 10% from the measured ones, but small ones can be far off, and in four salts with nearly degenerate d orbitals Fe's Mössbauer splittings were mostly 1.6 to 3 times too large."}, "notes": ["The gradients are for atoms at rest. Vzz is the tensor's principal value of largest size. A coupling is the size of eQVzz/h, for the isotope's tabulated quadrupole moment Q (Stone, IAEA, INDC(NDS)-0833, 2021).", "The gradients are those of the magnetic state, whose order, uneven filling of the orbitals or slight distortion can give a site a gradient or an asymmetry that the structure's symmetry forbids. Where it makes a site's atoms differ, the largest is given. An NQR line leaves out the hyperfine field of that order, which would split it.", "The remaining notes are on the crystal's structure and ground state.", "r²SCAN+rVV10 can give a metal moments that are too large, or that the real one lacks, and can choose the wrong order."], "caution": "Some of these results are doubtful; see the notes after them.", "structure": {"cell": {"a": 7.147, "b": 12.171, "c": 6.272}, "sites": [["Sr", "8j", 0.1544, 0.3518, 0], ["Sc", "4a", 0, 0, 0.25], ["P", "8j", 0.2289, 0.1076, 0]], "relaxed_in": "r²SCAN+rVV10", "starting_structure": "a calculated one from the Alexandria database"}, "values": {"sites": {"Sr": {"Vzz_1e21_V_per_m2": -4.94, "asymmetry": 0.09, "isotope": "87Sr", "quadrupole_coupling_size_MHz": 36.4, "highest_NQR_line_MHz": 6.07}, "Sc": {"Vzz_1e21_V_per_m2": -3.91, "asymmetry": 0.92, "Vzz_axis": "along c", "isotope": "45Sc", "quadrupole_coupling_size_MHz": 20.8, "highest_NQR_line_MHz": 4.06}, "P": {"Vzz_1e21_V_per_m2": 1.98, "asymmetry": 0.69}}}, "ground_state": {"method": "r²SCAN+rVV10", "program": "dft", "energy_above_hull_meV_per_atom": 93, "magnetic_order": "antiferromagnetic"}, "notes_on_the_results": {"notes": ["At Sr and P, a coarser mesh of k-points may change the gradient by up to a quarter, or by 0.04 × 10²¹ V/m² where it is small.", "Where the asymmetry is near 1, Vzz's sign and axis say little."]}, "run_times": {"this_property": ["r²SCAN+rVV10 single point with electric field gradients, 2 runs (20 atoms, spin-polarised): 32 s (180 k-points) and 67 s (392 k-points) on 16 vCPUs (AMD EPYC)."]}}